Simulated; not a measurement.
{"formula": "Y6GaSi2", "space_group": "Immm", "property": "magnetic ground state among collinear orders", "method": {"name": "r²SCAN", "program": "dft", "known_error": "On metals with no moment on V to Ni or in an f shell in our tests, it told rightly whether a magnet has a net moment or is an antiferromagnet in 4 of 7, gave moments to 7 of 18 that have no magnetic order, and made weak magnets' moments several times too large. Its competing phases and elements may have used any of our builds. Put on one zero, their energies agreed within 0.13 meV per atom in nine of ten, but about one magnetic run in fifty ended in another state."}, "structure": {"cell": {"a": 9.495, "b": 9.639, "c": 10.147}, "sites": [["Y", "8l", 0, 0.1967, 0.2434], ["Y", "8m", 0.2956, 0, 0.3234], ["Y", "8n", 0.2683, 0.1781, 0], ["Ga", "2a", 0, 0, 0], ["Ga", "2c", 0.5, 0.5, 0], ["Si", "4g", 0, 0.3669, 0], ["Si", "4j", 0.5, 0, 0.1166]], "relaxed_in": "r²SCAN", "starting_structure": "a calculated one from the Alexandria database"}, "values": {"magnetic_order": "none", "kind_of_order_is_decided_in_this_method": true, "net_moment_μB_per_formula_unit": 0.0}, "ground_state": {"method": "r²SCAN", "program": "dft", "energy_above_hull_meV_per_atom": 31}, "notes_on_the_results": {"notes": ["Weak moments appear on a coarse mesh of k-points, but the finest leaves only a net 0.54 μB in its cell of 18 atoms, which counts as a trace."]}}